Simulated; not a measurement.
{"formula": "SrBiSe2F", "space_group": "P4/nmm", "property": "point defect", "of": {"defect": "Se vacancy", "site": ["Se", "2c", 0.25, 0.25, 0.8141]}, "method": {"name": "r²SCAN+rVV10 supercell at one k-point, searched from several starting structures in PBEsol, corrected for its size, and set against HSE06's band edges", "program": "VASP 6.6.1, with our DFT code for the band edges and the permittivity, and pydefect 0.10.1 for the correction", "known_error": "Seven anion vacancies' levels were 0.6 eV from measured ones on average; formation energies were 0.5 eV off for Schottky and Frenkel pairs, nearly all in halides, and a like calculation of neutral oxygen vacancies was 0.8 eV off."}, "notes": ["The remaining notes are on the crystal's structure and ground state.", "The ground state's two gaps alone don't show whether spin–orbit coupling has inverted the bands.", "Without spin–orbit coupling, the gap in r²SCAN+rVV10 of a compound of Pb, Bi or Po can be far wider than the real one, as it is in PbTe and Bi₂Te₃.", "With spin–orbit coupling a gap in r²SCAN+rVV10 is usually too narrow, unless the bands are inverted, so it needn't be nearer the real one than the gap without."], "caution": "Some of these results are doubtful; see the notes after them.", "values": {"host_band_gap_eV": 1.0, "stable_charges": [2, 1, 0], "further_charges_may_be_stable": true, "transition_levels": [{"charges": "+2/+1", "above_valence_band_eV": 1.0, "below_conduction_band_eV": 0.0, "kind": "shallow donor"}, {"charges": "+1/0", "above_valence_band_eV": 1.0, "below_conduction_band_eV": 0.0, "kind": "shallow donor"}], "formation_energy_with_fermi_level_at_valence_band_top_eV": {"+2": -0.82, "+1": 0.17, "0": 1.17}, "formation_energy_with_fermi_level_in_mid_gap_eV": 0.18, "growth_for_these_energies": {"favours_the_defect": "most", "chemical_potentials_from_elements_at_0_K_eV": {"Se": -0.73}, "in_equilibrium_with": ["the phases into which the crystal would decompose, in its place", "elemental Bi", "solid Bi₂Se₃ from the Materials Project"]}, "opposite_growth": {"chemical_potentials_from_elements_at_0_K_eV": {"Se": -0.1}, "in_equilibrium_with": ["the phases into which the crystal would decompose, in its place", "solid Bi₂Se₃ from the Materials Project", "solid Sr₄Bi₆Se₁₃ from the Materials Project", "solid SrBiSe₃ from the Materials Project"], "adds_to_formation_energy_eV": 0.63}}, "structure": {"origin_choice": 2, "cell": {"a": 4.143, "c": 14.498}, "sites": [["Sr", "2c", 0.25, 0.25, 0.0959], ["Bi", "2c", 0.25, 0.25, 0.6334], ["Se", "2c", 0.25, 0.25, 0.396], ["Se", "2c", 0.25, 0.25, 0.8141], ["F", "2a", 0.75, 0.25, 0]], "relaxed_in": "r²SCAN+rVV10", "starting_structure": "a calculated one, made by putting other elements into a structure from the Materials Project or the Crystallography Open Database and relaxing it with the learned potential PET-OMat"}, "ground_state": {"method": "r²SCAN+rVV10", "program": "our DFT code", "energy_above_hull_meV_per_atom": 7, "magnetic_order": "none"}, "notes_on_the_results": {"notes": ["By its imaginary polar vibration the perfect crystal would distort at 0 K, and these numbers are for the undistorted form.", "Charges from +2 to 0 were calculated, in a supercell of 80 atoms whose images lie 11.7 Å apart. There, at one mean-value k-point, away from Γ, VASP relaxed seven defect structures with PBEsol, and then, with r²SCAN+rVV10, the best at each charge that the defect held. A relaxation stops, often at its first step in the second functional, once it is predicted to gain under 4 meV more in the first or 8 meV in the second, and that gain is counted. One that runs out of steps may have up to 50 meV left. The size correction (after Kumagai and Oba) uses a static permittivity taken as 16 to over 200 by axis. In our DFT code's perturbation theory with r²SCAN a polar vibration is imaginary, at 40i cm⁻¹, so the crystal has no static permittivity of its own, and that vibration is taken as real and very soft. Of two sites it is on the one that is lowest at a charge of +2, by 1.06 eV in PBEsol. Its other charges were started only there, and on another site its levels may differ.", "Aligned by the mean electrostatic potential, HSE06's valence-band top lies 0.13 eV below r²SCAN+rVV10's, and its conduction-band bottom 0.03 eV above r²SCAN+rVV10's, whose gap is 0.85 eV with the supercell's settings. These values leave out spin–orbit coupling, which narrows the ground state's gap by 0.48 eV. Unless it is said below, a deep level stays put while those edges move, so its depth changes by that edge's shift.", "The level (+2/+1) is shallow: no deeper state of its electron was found by a search that began in PBEsol, and a hydrogen-like model with a calculated band mass of 0.2 free-electron masses binds it by under 0.01 eV. The level (+1/0) is shallow: no deeper state of its electron was found by a search that began in PBEsol, and a hydrogen-like model with a calculated band mass of 0.2 free-electron masses binds it by under 0.01 eV.", "At a charge of +2, its nearest Bi (at first 2.62 Å away) moves about 0.75 Å outwards.", "At a charge of 0 it or the atoms near it can rearrange, but the best such structure that was found misses being stable by 0.17 eV where it comes nearest: its nearest Bi (at first 2.62 Å away) moves about 0.55 Å inwards.", "These energies put the crystal 7 meV per atom above its competing phases of other formulas, which is within the functional's error, so it is taken as level with them, which narrows the chemical potentials' range or fixes them.", "No run was made at a negative charge, since the search stops where PBEsol shows no level of the defect's own for more electrons, so such a state isn't ruled out.", "F₂ is taken as no richer than at 1000 K and 1 bar, and all else is at 0 K. With the Fermi level less than 0.41 eV above the valence-band top its energy is below zero, so it would form until it had pushed the Fermi level back."]}, "run_times": {"this_property": ["Our DFT code, r²SCAN single point, 2 runs (10 atoms): 9 s (32 k-points) and 15 s (243 k-points) on 4 vCPUs (AMD EPYC).", "Our DFT code, r²SCAN single point with band energies (10 atoms, 128 k-points, bands at 79 k-points): 9 s on 16 vCPUs (AMD EPYC).", "Our DFT code, r²SCAN single point with band energies, 4 runs (10 atoms, 128 k-points): from 12 s (bands at 14 k-points) to 15 s (bands at 24 k-points) on 4 vCPUs (AMD EPYC), summing to 52 s.", "Our DFT code, HSE06 single point with band energies (10 atoms, 98 k-points, bands at 3 k-points): 98 s on 16 vCPUs (AMD EPYC).", "Our DFT code, r²SCAN single point with band energies (10 atoms, 98 k-points, bands at 4 k-points): 12 s on 4 vCPUs (Intel Xeon).", "Our DFT code, r²SCAN DFPT Γ-point phonons, permittivity and Born charges with their ground state (10 atoms, 128 k-points, 1,024-point k-mesh for the density and further k-points of its own for the field's response): 53 s on 16 vCPUs (AMD EPYC).", "pydefect, finite-size charge corrections, 6 runs: 3 to 5 s each on 4 vCPUs (Intel Xeon), summing to 22 s.", "Its runs, timed or not, include those on the perfect crystal, and any on an element, but not those behind its hull of competing phases."]}}